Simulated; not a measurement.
{"material": "amorphous SiO₂/largely crystalline HfO₂ with an oxide layer of 75% Lu and 25% Ga", "family": "dipole layers between amorphous silica and largely crystalline hafnia", "design": {"dopant": "Ga", "codopant": "Lu", "share": 75}, "added_cations_1e14_per_cm2": {"Ga": 1.81, "Lu": 5.44}, "method": "Learned potentials made this structure. NEP89 quenched the two films, and PET-MAD relaxed them, and then, with every mass set to 25 u, melted the middle of the stack at 5000 K, held it at 3200 K for 4.5 ps, cooled it to 1400 K in 9 ps and then to 100 K, and relaxed it. r²SCAN at 500 eV (PAW, Γ point, dipole correction) then relaxed it for up to 12 steps, towards 0.12 eV/Å. Atoms tagged 0 stayed where the potentials put them, and those tagged 2 moved as one body. The undoped stacks' and crystalline oxides' values were calculated beforehand in the DFT code, with the same PAW files. A threshold shift is the vacuum step of a blank, which is the same stack with a layer of HfO₂, less this stack's.", "check_against_measurements": "This method missed its check: for six elements, differences between mean shifts were 0.32 V off, where 0.25 was allowed and predicting no change gives 0.44. That supports a large change's direction, and not its size. The other quantities are unchecked. No measured shift was compared for Ga. No measured shift was compared for Lu.", "limits": "There is no silicon channel, gate metal or fixed charge, and the layer was put at the interface by hand. The potentials have no explicit long-range electrostatics. PET-MAD's energies favour large dipoles more than r²SCAN's do, so it probably exaggerates differences between layers. The slab's free faces can set its gap. The melt's height is fixed by an assumed volume for each oxide, which the added thickness mostly repeats.", "note": "This is one small glass. Its step scatters from glass to glass by 0.6 to 1.2 V, depending on the layer, so only the mean of many is a prediction. A state's shares are as the DFT code divides it among the atoms, and another division would give other shares.", "zero_of_the_shifts": "The blank only adds HfO₂ to HfO₂, which should shift nothing, yet its vacuum step lies 0.26 ± 0.05 V from that of the stack with no layer, for an unknown cause. So the zero of these shifts is unsure by about that much, and those from the blank were mostly more negative than the measured ones. This layer's mean shift is negative from the blank and positive from the stack with no layer, so the calculation doesn't show which way it moves a threshold.", "threshold_shift_of_all_cells_V": {"mean": -0.138, "standard_error": 0.07, "cells": 128, "mean_from_the_stack_with_no_layer": 0.127}, "r2SCAN": {"vacuum_step_hafnia_less_silica_eV": -2.441, "slab_gap_eV": 3.564, "highest_filled_state_shares": {"O": 0.94, "Si": 0.05, "Hf": 0.0, "Lu": 0.0, "Ga": 0.0}, "lowest_empty_state_shares": {"O": 0.39, "Si": 0.0, "Hf": 0.61, "Lu": 0.0, "Ga": 0.0}, "threshold_shift_V": 0.852, "largest_force_left_eV_per_angstrom": 2.98, "dopants": {"Ga": {"effective_coordination_number": 3.9, "oxygen_bond_angstrom": 1.835, "share_of_its_oxygens_on_Si": 0.62, "share_of_its_oxygens_on_Hf": 0.12}, "Lu": {"effective_coordination_number": 5.22, "oxygen_bond_angstrom": 2.203, "share_of_its_oxygens_on_Si": 0.29, "share_of_its_oxygens_on_Hf": 0.57}}, "Si_O_Si_bridges": 45, "oxygens_on_one_Si": 7, "O_O_bonds": 0}, "structure_from_the_learned_potentials": {"cell_angstrom": [10.5, 10.5, 29.0], "elements": "O Si O O Si O O O O O O O Si Si O O Si Si O O Si O O O O O O Si Si O Si Si O Si Si Si O Si O O O Si Si O O O O O Si Si O O Si Si O O O O O O Si O O O O Si O O O O Si O O O O Hf O O Hf O O O O O O O Hf O O O O O O Hf O O O O Hf O O O Hf Hf O O Hf Hf O O O O O O O O Hf O Hf O Hf Hf O Hf O Hf O Hf O Hf Hf O Hf O O Hf O Hf Hf O O Hf O Hf O O O Lu O O O O O O Lu Lu Ga Lu Ga O Lu O Lu O", "tags": "11101010001001110000010010011111101100010101111100010010000101001011001012222211221111222121212211221211112221111112122212222121211121212221121111111111111111111111", "positions_angstrom": [[2.896, 5.278, 10.699], [2.023, 8.224, 11.412], [0.13, 1.715, 10.27], [10.174, 3.996, 5.274], [7.588, 3.467, 12.63], [6.128, 1.006, 5.752], [5.701, 1.488, 10.37], [4.032, 7.667, 8.375], [0.287, 7.834, 7.59], [8.171, 8.088, 7.939], [9.146, 0.078, 11.645], [9.475, 1.37, 5.665], [5.433, 10.312, 6.646], [3.516, 4.211, 9.612], [9.725, 8.651, 9.913], [8.107, 1.252, 9.5], [9.619, 8.668, 8.339], [2.504, 10.096, 6.907], [2.319, 4.42, 5.652], [2.261, 8.677, 6.105], [0.765, 8.012, 6.045], [6.746, 6.647, 9.98], [1.303, 0.606, 6.534], [10.314, 9.224, 5.434], [8.498, 8.121, 12.087], [5.412, 8.695, 6.328], [7.575, 3.194, 5.576], [3.413, 5.846, 12.132], [5.21, 1.574, 11.967], [5.126, 4.391, 10.012], [8.305, 8.038, 13.712], [9.119, 1.415, 10.761], [10.409, 4.2, 9.807], [4.936, 7.294, 7.071], [6.032, 5.492, 10.88], [0.932, 3.124, 10.508], [6.409, 2.52, 7.878], [6.594, 1.3, 8.939], [6.242, 6.45, 7.518], [2.423, 3.002, 9.82], [8.523, 5.543, 8.498], [9.654, 9.06, 11.473], [10.264, 0.127, 6.318], [7.198, 4.741, 11.72], [1.06, 3.464, 12.068], [6.485, 9.441, 17.772], [9.533, 8.926, 14.266], [3.733, 2.159, 12.199], [9.132, 2.937, 5.982], [0.816, 5.0, 5.906], [6.099, 10.469, 8.129], [1.781, 7.604, 9.892], [6.217, 2.586, 6.253], [9.75, 4.507, 8.371], [2.533, 7.152, 12.508], [9.269, 3.171, 7.586], [0.504, 5.069, 7.504], [4.152, 6.164, 6.194], [0.719, 6.55, 5.342], [3.36, 9.055, 10.842], [3.755, 4.588, 6.425], [3.271, 4.879, 13.445], [2.544, 9.824, 8.5], [3.454, 4.271, 7.989], [0.709, 8.947, 11.973], [7.463, 6.754, 8.511], [4.999, 6.186, 11.94], [8.148, 6.497, 14.086], [3.888, 0.28, 6.505], [4.923, 3.544, 5.926], [3.015, 8.519, 9.31], [9.679, 10.195, 7.781], [1.412, 0.686, 19.861], [2.749, 2.402, 21.706], [0.023, 2.393, 21.901], [4.153, 7.643, 22.196], [2.781, 0.644, 23.657], [8.033, 0.645, 23.658], [10.269, 4.236, 18.345], [6.548, 7.846, 19.819], [0.017, 5.89, 21.905], [8.027, 4.144, 23.672], [8.762, 5.685, 18.166], [6.637, 4.035, 19.742], [3.967, 0.652, 20.022], [4.183, 3.282, 15.408], [9.4, 4.14, 22.197], [2.777, 4.142, 23.667], [0.342, 0.638, 23.716], [4.729, 7.338, 16.273], [2.74, 5.887, 21.709], [8.632, 2.567, 11.797], [7.99, 5.888, 21.711], [7.488, 5.967, 19.698], [8.0, 2.404, 21.711], [0.023, 9.388, 21.898], [6.619, 0.698, 19.702], [3.537, 7.565, 19.684], [1.49, 2.392, 23.289], [8.03, 7.641, 23.662], [5.841, 5.998, 18.479], [5.588, 7.648, 23.726], [5.129, 7.897, 18.049], [10.485, 0.655, 18.335], [3.516, 5.126, 17.606], [9.148, 4.128, 20.104], [4.153, 4.144, 22.196], [6.742, 2.396, 23.293], [5.269, 9.392, 21.905], [0.932, 6.135, 18.396], [9.156, 0.649, 20.093], [6.212, 4.673, 16.248], [9.103, 7.64, 20.001], [3.957, 4.098, 19.989], [8.125, 3.634, 14.174], [0.338, 7.641, 23.721], [5.3, 4.05, 18.188], [5.593, 0.644, 23.719], [9.405, 7.639, 22.194], [5.586, 4.144, 23.725], [7.723, 9.472, 19.615], [4.159, 0.646, 22.193], [2.778, 7.641, 23.664], [6.737, 5.893, 23.297], [5.274, 2.397, 21.904], [7.855, 2.388, 19.601], [5.266, 5.896, 21.91], [2.627, 9.533, 19.585], [2.747, 9.391, 21.708], [2.666, 5.632, 19.373], [10.076, 7.642, 18.201], [1.485, 2.078, 17.742], [1.489, 9.388, 23.289], [7.622, 0.972, 15.074], [7.999, 9.391, 21.709], [2.593, 2.329, 19.528], [0.335, 4.14, 23.723], [9.41, 0.64, 22.191], [6.74, 9.393, 23.291], [3.872, 9.625, 18.008], [1.052, 9.088, 18.417], [1.486, 5.888, 23.293], [4.014, 2.29, 18.027], [5.318, 0.644, 18.114], [10.207, 0.67, 16.293], [6.178, 2.646, 12.874], [9.081, 9.583, 18.127], [8.294, 5.558, 15.868], [5.445, 0.204, 12.789], [1.402, 3.998, 19.615], [9.33, 2.387, 18.25], [6.996, 8.798, 14.482], [9.103, 7.537, 16.537], [9.929, 4.122, 16.307], [9.944, 2.386, 15.072], [8.63, 9.693, 15.942], [2.495, 3.123, 13.137], [4.234, 5.445, 15.521], [6.139, 10.4, 14.424], [6.545, 2.372, 17.706], [6.26, 2.65, 15.351], [5.02, 0.698, 15.87], [2.948, 1.8, 16.081], [1.568, 2.374, 14.565]]}, "structure_after_r2SCAN": {"cell_angstrom": [10.5, 10.5, 29.0], "elements": "O Si O O Si O O O O O O O Si Si O O Si Si O O Si O O O O O O Si Si O Si Si O Si Si Si O Si O O O Si Si O O O O O Si Si O O Si Si O O O O O O Si O O O O Si O O O O Si O O O O Hf O O Hf O O O O O O O Hf O O O O O O Hf O O O O Hf O O O Hf Hf O O Hf Hf O O O O O O O O Hf O Hf O Hf Hf O Hf O Hf O Hf O Hf Hf O Hf O O Hf O Hf Hf O O Hf O Hf O O O Lu O O O O O O Lu Lu Ga Lu Ga O Lu O Lu O", "tags": "11101010001001110000010010011111101100010101111100010010000101001011001012222211221111222121212211221211112221111112122212222121211121212221121111111111111111111111", "positions_angstrom": [[2.879, 5.226, 10.663], [2.102, 8.201, 11.372], [0.179, 1.555, 10.079], [10.174, 3.996, 5.274], [7.704, 3.301, 12.365], [6.128, 1.006, 5.752], [5.684, 1.477, 10.275], [4.032, 7.667, 8.375], [0.287, 7.834, 7.59], [8.171, 8.088, 7.939], [9.186, 0.005, 11.674], [9.475, 1.37, 5.665], [5.433, 10.312, 6.646], [3.485, 4.146, 9.582], [9.836, 8.741, 9.917], [8.104, 1.116, 9.443], [9.619, 8.668, 8.339], [2.504, 10.096, 6.907], [2.319, 4.42, 5.652], [2.261, 8.677, 6.105], [0.765, 8.012, 6.045], [6.642, 6.558, 9.926], [1.303, 0.606, 6.534], [10.314, 9.224, 5.434], [8.187, 7.945, 11.474], [5.412, 8.695, 6.328], [7.575, 3.194, 5.576], [3.43, 5.787, 12.068], [5.256, 1.456, 11.836], [5.083, 4.262, 9.992], [8.024, 7.656, 13.051], [9.195, 1.208, 10.617], [10.404, 4.13, 9.797], [4.936, 7.294, 7.071], [6.02, 5.356, 10.789], [0.888, 2.984, 10.415], [6.409, 2.52, 7.878], [6.594, 1.3, 8.939], [6.242, 6.45, 7.518], [2.407, 2.939, 9.8], [8.523, 5.543, 8.498], [9.64, 8.913, 11.609], [10.264, 0.127, 6.318], [7.238, 4.556, 11.492], [0.971, 3.214, 12.02], [6.734, 9.062, 17.332], [9.435, 8.59, 13.239], [3.828, 2.111, 12.051], [9.132, 2.937, 5.982], [0.816, 5.0, 5.906], [6.099, 10.469, 8.129], [1.857, 7.546, 9.877], [6.217, 2.586, 6.253], [9.75, 4.507, 8.371], [2.641, 7.127, 12.474], [9.269, 3.171, 7.586], [0.504, 5.069, 7.504], [4.152, 6.164, 6.194], [0.719, 6.55, 5.342], [3.422, 9.046, 10.812], [3.755, 4.588, 6.425], [3.209, 4.754, 13.323], [2.544, 9.824, 8.5], [3.454, 4.271, 7.989], [0.82, 8.951, 11.893], [7.463, 6.754, 8.511], [5.053, 5.987, 11.971], [8.008, 6.162, 13.561], [3.888, 0.28, 6.505], [4.923, 3.544, 5.926], [3.032, 8.522, 9.29], [9.679, 10.195, 7.781], [1.653, 0.276, 19.378], [3.033, 2.004, 21.158], [0.307, 1.996, 21.353], [4.437, 7.246, 21.648], [3.065, 0.247, 23.109], [8.317, 0.248, 23.109], [10.514, 3.944, 17.809], [6.849, 7.471, 19.341], [0.301, 5.492, 21.357], [8.311, 3.747, 23.124], [9.001, 5.438, 17.565], [6.941, 3.645, 19.241], [4.238, 0.247, 19.499], [4.528, 2.96, 15.051], [9.684, 3.743, 21.648], [3.061, 3.744, 23.118], [0.626, 0.241, 23.168], [5.079, 7.002, 15.835], [3.024, 5.49, 21.161], [8.789, 2.472, 11.564], [8.274, 5.49, 21.163], [7.768, 5.599, 19.173], [8.284, 2.006, 21.162], [0.308, 8.991, 21.349], [6.921, 0.312, 19.242], [3.785, 7.182, 19.205], [1.775, 1.995, 22.74], [8.314, 7.244, 23.114], [6.04, 5.623, 18.11], [5.872, 7.25, 23.178], [5.387, 7.524, 17.622], [10.778, 0.236, 17.761], [3.793, 4.793, 17.129], [9.414, 3.811, 19.538], [4.437, 3.747, 21.648], [7.026, 1.998, 22.745], [5.553, 8.995, 21.356], [1.189, 5.784, 17.917], [9.453, 0.222, 19.518], [6.561, 4.349, 15.896], [9.41, 7.282, 19.438], [4.21, 3.713, 19.486], [8.317, 3.423, 13.889], [0.622, 7.244, 23.173], [5.578, 3.678, 17.734], [5.877, 0.247, 23.17], [9.689, 7.242, 21.645], [5.87, 3.747, 23.177], [8.031, 9.081, 19.06], [4.443, 0.249, 21.644], [3.062, 7.244, 23.115], [7.021, 5.496, 22.748], [5.558, 1.999, 21.355], [8.153, 1.99, 19.042], [5.55, 5.498, 21.362], [2.862, 9.141, 19.055], [3.031, 8.994, 21.16], [2.926, 5.244, 18.865], [10.355, 7.282, 17.583], [1.872, 1.459, 17.21], [1.774, 8.991, 22.74], [7.859, 0.575, 14.606], [8.283, 8.994, 21.161], [2.857, 1.904, 19.005], [0.62, 3.742, 23.174], [9.694, 0.243, 21.643], [7.024, 8.996, 22.742], [4.125, 9.236, 17.517], [1.312, 8.71, 17.851], [1.77, 5.491, 22.744], [4.323, 1.937, 17.57], [5.582, 0.248, 17.694], [10.466, 0.284, 15.678], [6.342, 2.434, 12.698], [9.324, 9.172, 17.48], [8.586, 5.222, 15.308], [5.416, 0.035, 12.567], [1.671, 3.566, 18.974], [9.69, 2.02, 17.735], [7.012, 8.457, 14.094], [9.669, 7.191, 15.75], [10.231, 3.789, 15.797], [10.214, 2.076, 14.504], [9.002, 9.302, 15.255], [2.549, 3.019, 12.906], [4.568, 5.124, 15.102], [6.287, 10.107, 14.069], [6.858, 1.973, 17.271], [6.585, 2.317, 15.024], [5.297, 0.344, 15.52], [3.308, 1.38, 15.596], [1.817, 2.077, 14.29]]}, "run_times": ["melt and quench of 2 cells with the learned potential PET-MAD, 64 runs (164 atoms): 2,304 to 6,166 s each on 4 vCPUs (AMD EPYC, Intel Xeon).", "r²SCAN relaxation, 128 runs (164 atoms): 111 to 1,505 s each on 16 vCPUs (AMD EPYC, Intel Xeon).", "HSE06 single point, 4 runs (164 atoms): 470 to 1,416 s each on 16 vCPUs (AMD EPYC, Intel Xeon)."]}